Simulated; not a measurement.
{"formula": "BaPtS2", "space_group": "Cmcm", "property": "Seebeck coefficient against doping and temperature", "of": {"carriers": "holes"}, "method": {"name": "Boltzmann equation at a constant relaxation time, on r²SCAN's bands with spin–orbit coupling and without rVV10", "program": "The DFT code and BoltzTraP2 26.3.1", "known_error": "In our tests on 18 doped crystals with gaps under 1 eV in r²SCAN, it missed 76 measured coefficients by 24 μV/K in the median, and nine in ten by under 100."}, "notes": ["BoltzTraP2 interpolated the bands from 463 k-points that symmetry leaves distinct, and misses further points near the edges by about 1 meV.", "Each mass is that of one parabolic band with as many holes and the same conductivity or Seebeck coefficient. Those are of the holes alone, and count the undoped crystal's own among them.", "While one sign of carrier conducts, the coefficient depends on how the relaxation time changes with energy, and not on its length. The second set of values has scattering in proportion to the density of states, which in doped crystals missed measurements by more, nearly always falling short, and sometimes had the wrong sign.", "The highest power factor is sought among the dopings of 10¹⁷ to 10²¹ per cm³ that give the coefficient the carriers' own sign, and leave the Fermi level within 0.5 eV of the gap.", "Doping only moves the Fermi level in the static crystal's bands, which is crude at 10²¹ per cm³. Phonon drag and polarons are left out, and whether the crystal can be so doped or so heated isn't calculated."], "caution": "Some of these results are doubtful; see the notes after them.", "values": {"net_doping_per_cm3": [1e+18, 1e+19, 1e+20, 1e+21], "seebeck_coefficient_microvolt_per_K": {"300 K": [252, 428, 244, 69], "600 K": [-15, 48, 255, 105], "900 K": [-31, -19, 93, 122]}, "seebeck_coefficient_with_scattering_by_density_of_states_microvolt_per_K": {"300 K": [-234, 323, 226, 88], "600 K": [-118, -89, 186, 132], "900 K": [-35, -27, 65, 146]}, "seebeck_coefficient_by_axis_microvolt_per_K": {"a": {"300 K": [-164, 352, 203, -17], "600 K": [-341, -327, -22, 6], "900 K": [-311, -312, -300, -40]}, "b": {"300 K": [-496, -416, 222, 98], "600 K": [-333, -346, -392, 124], "900 K": [-292, -296, -326, -53]}, "c": {"300 K": [385, 436, 247, 71], "600 K": [107, 162, 276, 107], "900 K": [67, 79, 166, 125]}}, "conductivity_over_relaxation_time_1e18_per_ohm_m_s": {"300 K": [0.077, 0.34, 3.3, 30], "600 K": [1.6, 1.6, 3.4, 28], "900 K": [5.7, 5.7, 6.2, 27]}, "conductivity_over_relaxation_time_by_axis_1e18_per_ohm_m_s": {"a": {"300 K": [0.027, 0.06, 0.54, 2.2], "600 K": [0.84, 0.73, 0.51, 1.6], "900 K": [3.3, 3.1, 2.1, 1.4]}, "b": {"300 K": [0.018, 0.0037, 0.0081, 0.088], "600 K": [0.44, 0.36, 0.11, 0.11], "900 K": [1.2, 1.2, 0.76, 0.19]}, "c": {"300 K": [0.19, 0.96, 9.4, 87], "600 K": [3.4, 3.6, 9.5, 83], "900 K": [13, 13, 16, 80]}}, "undoped_seebeck_coefficient_microvolt_per_K": {"300 K": 32, "600 K": -22, "900 K": -33}, "undoped_seebeck_coefficient_with_scattering_by_density_of_states_microvolt_per_K": {"300 K": -312, "600 K": -120, "900 K": -36}, "undoped_seebeck_coefficient_by_axis_microvolt_per_K": {"a": {"300 K": -316, "600 K": -342, "900 K": -311}, "b": {"300 K": -460, "600 K": -331, "900 K": -292}, "c": {"300 K": 208, "600 K": 100, "900 K": 65}}, "undoped_conductivity_over_relaxation_time_1e18_per_ohm_m_s": {"300 K": 0.071, "600 K": 1.6, "900 K": 5.7}, "undoped_conductivity_over_relaxation_time_by_axis_1e18_per_ohm_m_s": {"a": {"300 K": 0.034, "600 K": 0.86, "900 K": 3.3}, "b": {"300 K": 0.029, "600 K": 0.45, "900 K": 1.3}, "c": {"300 K": 0.15, "600 K": 3.4, "900 K": 13}}, "undoped_carriers_of_each_sign_per_cm3": {"300 K": 9.5e+17, "600 K": 2.3e+19, "900 K": 8.9e+19}, "fermi_level_below_the_valence_band_top_eV": {"300 K": [-0.12, -0.08, -0.01, 0.1], "600 K": [-0.15, -0.14, -0.07, 0.1], "900 K": [-0.16, -0.15, -0.11, 0.09]}, "conductivity_mass_in_electron_masses": {"300 K": [0.84, 0.84, 0.85, 0.95], "600 K": [0.92, 0.92, 0.92, 1.0], "900 K": [0.98, 0.98, 0.98, 1.0]}, "seebeck_mass_in_electron_masses": {"300 K": [3.1, 3.1, 3.0, 2.4], "600 K": [2.5, 2.5, 2.4, 1.9], "900 K": [2.0, 2.0, 2.0, 1.6]}, "highest_power_factor_over_relaxation_time_1e10_W_per_m_K2_s": {"300 K": 23, "600 K": 40, "900 K": 43}, "doping_at_that_power_factor_per_cm3": {"300 K": 3e+20, "600 K": 5e+20, "900 K": 7e+20}, "seebeck_coefficient_at_that_power_factor_microvolt_per_K": {"300 K": 163, "600 K": 170, "900 K": 147}, "gap_of_these_bands_eV": 0.21}, "structure": {"cell": {"a": 6.713, "b": 10.636, "c": 5.701}, "sites": [["Ba", "4c", 0, 0.3483, 0.25], ["Pt", "4a", 0, 0, 0], ["S", "8g", 0.238, 0.095, 0.25]], "relaxed_in": "r²SCAN+rVV10", "starting_structure": "a calculated one from the Alexandria database"}, "ground_state": {"method": "r²SCAN+rVV10", "program": "dft", "energy_above_hull_meV_per_atom": 77, "magnetic_order": "none"}, "notes_on_the_results": {"notes": ["The undoped crystal's own electrons and holes change the coefficient by 10 μV/K or more up to 10¹⁹ per cm³ at 300 K, up to 10²⁰ at 600 K and up to 10²⁰ at 900 K, and the second set's often at heavier doping and lower temperature too. Those values, of which some even have their sign reversed, hang on the gap, and on giving electrons and holes the same relaxation time. r²SCAN usually makes a gap too narrow. HSE06 gives these bands a gap of 0.92 eV.", "The bands have a gap of 0.21 eV, against a gap of 0.18 eV without spin–orbit coupling.", "Within 0.3 eV of their top, the valence bands have maxima at Γ (one valley).", "The undoped values hang on the gap, and the coefficient above all on the assumption that electrons and holes have the same relaxation time. At 300 K the two sets disagree even in its sign, so the bands alone don't settle it.", "The values without an axis are for grains of all orientations side by side. It can conduct under 5% as well along a and along b as it does at best, so the coefficient there is of little use, and a few carriers of the other sign can set it.", "The remaining notes are on the crystal's structure and ground state.", "In r²SCAN+rVV10, a gap as narrow as this crystal's is often half the real one, or less."]}, "run_times": {"this_property": ["r²SCAN single point, 2 runs (8 atoms): 6 s (48 k-points) and 10 s (192 k-points) on 4 vCPUs (AMD EPYC).", "r²SCAN single point with band energies, 2 runs (8 atoms, 120 k-points): 8 s (bands at 5 k-points) and 20 s (bands at 108 k-points) on 4 vCPUs (AMD EPYC).", "r²SCAN+SOC single point with band energies, 3 runs (8 atoms, 105 k-points): from 10 s (bands at 45 k-points) to 36 s (bands at 195 k-points) on 16 vCPUs, summing to 68 s.", "BoltzTraP2, band interpolation and Boltzmann transport (8 atoms, 5 bands, 463 irreducible k-points): 5 s on 4 vCPUs (Intel Xeon).", "BoltzTraP2, band interpolation and search for valleys (8 atoms, 5 bands, 463 irreducible k-points): 3 s on 4 vCPUs (Intel Xeon).", "Together these used 22 vCPU-minutes."]}}